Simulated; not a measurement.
{"formula": "Cu6InGe", "space_group": "Pmm2", "property": "relaxed structure and formation energy", "method": {"name": "r²SCAN", "program": "dft", "known_error": "On alloys and other crystals with few anions or none in our tests, it missed measured formation enthalpies by 0.05 eV per atom and volumes by 1.5% on average. Its competing phases and elements may have used any of our builds. Put on one zero, their energies agreed within 0.13 meV per atom in nine of ten, but about one magnetic run in fifty ended in another state."}, "notes": ["A learned potential took the relaxation's first steps, and DFT finished it. No distortion of lower symmetry was looked for, except any that an order of spins or orbitals brings, so the crystal may be unstable against one.", "The hull is built from a list of measured and predicted phases of these elements, in the same method. Most of those were relaxed by a learned potential and then loosely by DFT, which in a few left the potential's cell as it was.", "In our tests the cohesive energies of 22 transition metals missed by 0.4 eV per atom on average, and a compound carries its elements' errors in proportion.", "The states at the Fermi level are averaged over about 0.1 eV.", "A label such as Cu1 counts that element's sites, in the structure's order.", "The formation energy is relative to fcc Cu, tetragonal In and diamond Ge.", "Our list of phases has no other structure of this formula, so none was compared."], "values": {"formation_energy_eV_per_atom": 0.014, "energy_above_hull_meV_per_atom": 30, "cohesive_energy_eV_per_atom": 3.69, "band_gap_eV": 0.0, "states_at_fermi_level_per_eV_per_atom": 0.29, "unenhanced_sommerfeld_coefficient_mJ_per_K2_per_mol_of_atoms": 0.68, "density_g_per_cm3": 9.01, "volume_Å3_per_atom": 13.11, "magnetic_order": "none", "dimensions_of_bonding": 3, "is_polar": true, "nearest_neighbours_Å": {"Cu–Cu": 2.54, "Cu–Ge": 2.59, "Cu–In": 2.67}, "neighbours": {"Cu1": "8 Cu (4 at 2.59 and 4 at 2.62 Å), 2 Ge at 2.60 Å and 2 In at 2.71 Å [anticuboctahedron]", "Cu2": "8 Cu (2 at 2.54, 4 at 2.62 and 2 at 2.87 Å), 2 Ge at 2.72 Å and 2 In at 2.73 Å [anticuboctahedron]", "Cu3": "8 Cu at 2.56 to 2.87 Å, 2 Ge at 2.59 Å and 2 In at 2.68 and 2.72 Å [anticuboctahedron]", "Cu4": "8 Cu at 2.54 to 2.88 Å, 2 Ge at 2.61 and 2.62 Å and 2 In at 2.67 Å [anticuboctahedron]", "In": "12 Cu at 2.67 to 2.73 Å [anticuboctahedron]", "Ge": "12 Cu at 2.59 to 2.72 Å [anticuboctahedron]"}, "shortest_distances_of_other_pairs_Å": {"In–Ge": 3.77}, "lowest_mixture_of_other_formulas": [{"formula": "Cu", "share_of_atoms": 0.458}, {"formula": "Cu7In3", "space_group": "P-1", "share_of_atoms": 0.417, "formation_energy_eV_per_atom": -0.038, "structure_is_from": "the Materials Project"}, {"formula": "Ge", "share_of_atoms": 0.125}], "energy_above_that_mixture_meV_per_atom": 30}, "structure": {"cell": {"a": 4.227, "b": 5.425, "c": 4.572}, "sites": [["Cu", "1a", 0, 0, 0], ["Cu", "1d", 0.5, 0.5, 0.3706], ["Cu", "2g", 0, 0.2359, 0.4995], ["Cu", "2h", 0.5, 0.2346, 0.8287], ["In", "1b", 0, 0.5, 0.994], ["Ge", "1c", 0.5, 0, 0.3295]], "relaxed_in": "r²SCAN", "before_relaxation": {"source": "a calculated one from the Alexandria database", "space_group": "Pmm2", "cell": {"a": 4.167, "b": 5.665, "c": 4.644}, "sites": [["Cu", "1a", 0, 0, 0], ["Cu", "1d", 0.5, 0.5, 0.3817], ["Cu", "2g", 0, 0.2334, 0.4995], ["Cu", "2h", 0.5, 0.2292, 0.8283], ["In", "1b", 0, 0.5, 0.9958], ["Ge", "1c", 0.5, 0, 0.3296]]}}, "notes_on_the_results": {"notes": ["The relaxed crystal is itself among the listed phases, one from Alexandria.", "No lower state came from starting with parallel spins."]}, "run_times": {"relaxation_and_ground_state": ["The learned potential PET-MAD, first guess at the structure, which DFT may not use (8 atoms): 13 s on 4 vCPUs (AMD EPYC).", "r²SCAN single point, 5 runs (8 atoms): from 13 s (300 k-points, light settings) to 37 s (864 k-points) on 4 vCPUs (AMD EPYC), summing to 2.0 min.", "r²SCAN relaxation, 2 runs (8 atoms): 17 s (360 k-points, 8 steps) and 18 s (864 k-points, 5 steps) on 16 vCPUs (AMD EPYC).", "r²SCAN single point with band energies (8 atoms, 420 k-points, bands at 360 k-points): 18 s on 16 vCPUs (AMD EPYC).", "Together these used 23 vCPU-minutes."]}}